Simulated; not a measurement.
{"formula": "Sc2HfRh3Si3", "space_group": "Amm2", "property": "orbital make-up of the electronic states", "method": {"name": "r²SCAN, with Löwdin's projections of the states", "program": "our DFT code", "known_error": "In our tests on 61 crystals, our DFT code and VASP agreed within 0.05 eV on a centre and 1 point on a share nine times in ten, but another choice of orbitals often changes a share by 10 to 60% of itself, and typically moves a centre by 0.1 eV, or by 0.3 for an early metal's d and 0.7 for a metal's p."}, "notes": ["Our DFT code projects the states on free atoms' orbitals, made orthogonal by Löwdin's method, and our own script averages over energy, so counts and shares are approximate.", "A shell's centre is the mean energy of the middle 80% of its filled states, over all its element's atoms, and its marks are the means around their 10% and 90% points. Its count includes its share of the bonds, so a formally empty shell has one too.", "Energies are from the Fermi level, and states are counted down to −12 eV, or −17 for Sc 3d, Hf 5d and Si 3p. A shell may have gaps between its marks, so its centre is a mean and needn't be a level. Weight in a distant band can pull a mark far out, and the centre too.", "Densities of states are of both spins, and are converged to about 5%, except beside narrow peaks and in dips. Those at the Fermi level are averaged over about 0.1 eV, so beside a steep edge they take in its tail.", "The rest of the states lies in shells that aren't named, such as most elements' outer s, or in no orbital, as between the atoms. Most metals' empty p shells aren't projected on, so their neighbours' counts and shares take in part of that weight.", "The d shell of Sc is wide enough to take in part of the neighbours' states, so its weight in the filled states and at the Fermi level can be too high.", "These states are calculated without spin–orbit coupling, which would split Hf 5d."], "values": {"filled_shells": {"Sc 3d": {"electrons_per_atom": 1.9, "centre_eV": -2.39, "lower_mark_eV": -6.4, "upper_mark_eV": -0.5}, "Hf 5d": {"electrons_per_atom": 3.0, "centre_eV": -2.88, "lower_mark_eV": -7.1, "upper_mark_eV": -0.7}, "Rh 4d": {"electrons_per_atom": 8.3, "centre_eV": -3.17, "lower_mark_eV": -5.2, "upper_mark_eV": -1.4}, "Si 3p": {"electrons_per_atom": 3.0, "centre_eV": -3.48, "lower_mark_eV": -5.6, "upper_mark_eV": -1.0}}, "states_at_the_fermi_level_per_eV_per_atom": 0.47, "mean_states_per_eV_per_atom_in_ranges_from_the_fermi_level": {"−1.5 to 0 eV": 0.55, "−0.3 to 0 eV": 0.34, "0 to 0.3 eV": 0.5, "0 to 1.5 eV": 0.49}, "shares_at_the_fermi_level_percent": {"Rh 4d": 36, "Sc 3d": 23, "Si 3p": 17, "Hf 5d": 15, "the rest": 9}, "states_at_the_fermi_level_per_eV_per_atom_of_its_element": {"Sc 3d": 0.48, "Hf 5d": 0.66, "Rh 4d": 0.51, "Si 3p": 0.25}}, "structure": {"cell": {"a": 3.823, "b": 11.282, "c": 6.534}, "sites": [["Sc", "4d", 0, 0.2113, 0], ["Hf", "2a", 0, 0, 0.364], ["Rh", "2b", 0.5, 0, 0.0345], ["Rh", "4e", 0.5, 0.1218, 0.6641], ["Si", "2a", 0, 0, 0.7881], ["Si", "4e", 0.5, 0.1674, 0.2885]], "relaxed_in": "r²SCAN", "starting_structure": "a calculated one from the Open Quantum Materials Database"}, "ground_state": {"method": "r²SCAN", "program": "our DFT code", "energy_above_hull_meV_per_atom": 29, "magnetic_order": "none"}, "notes_on_the_results": {"notes": ["Within 1.5 eV of the Fermi level the density of states, per eV and atom and averaged over about 0.1 eV, is highest (0.89) at −1.20 eV. Within 1.5 eV of the Fermi level it is lowest (0.27) at −0.30 eV."]}, "run_times": {"this_property": ["Our DFT code, r²SCAN single point with density of states (9 atoms, 441 k-points, 2,448-point k-mesh for the density of states): 59 s on 16 vCPUs (AMD EPYC)."]}}